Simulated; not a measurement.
{"formula": "Ba2Pd6AlAs", "space_group": "R-3m", "property": "optical response and colour of a metal", "method": {"name": "r²SCAN", "program": "dft", "known_error": "In our tests on 21 metals, its reflectance near 633 nm missed the measured one by 4 percentage points in the median, but by 19 to 28 in copper, TiN and AuAl₂, and in an earlier test by 38 in VN."}, "notes": ["The spectrum is that of independent particles, without local fields or spin–orbit coupling. The free electrons' damping isn't calculated, but taken as 0.1 eV. The transitions between bands are smeared by 0.1 eV, and their lifetimes, which would smooth peaks and dips, are left out.", "A reflectance is a flat surface's at normal incidence, and the colour is that of its mirror reflection in daylight. They and ε are means over polarisations. The film is free-standing and has that mean ε, and the sunlight is AM1.5G. The sphere is far smaller than the wavelength, and a value for a range is a mean over photon energy."], "caution": "Some of these results are doubtful; see the notes after them.", "structure": {"cell": {"a": 6.682, "c": 17.016}, "sites": [["Ba", "6c", 0, 0, 0.2838], ["Pd", "18h", 0.1356, 0.8644, 0.1142], ["Al", "3a", 0, 0, 0], ["As", "3b", 0, 0, 0.5]], "relaxed_in": "r²SCAN", "starting_structure": "a calculated one from the Alexandria database"}, "values": {"unscreened_plasma_energy_of_free_electrons_eV": null, "polarisation_of_plasmon_and_onset": "none, as they are those of the mean ε", "lowest_plasmon_eV": null, "interband_onset_eV": null, "reflectance_percent": {"450 nm": 51, "550 nm": 51, "633 nm": 49, "650 nm": 48}, "permittivity_at_633_nm": {"ε1": 3.4, "ε2": 17}, "interband_ε2": {"0.5 eV": 24, "0.75 eV": 32, "1 eV": 33, "1.25 eV": 28, "1.5 eV": 22, "2 eV": 17, "3 eV": 9.6, "5 eV": 4.9}, "colour_CIELAB": {"L*": 76, "a*": 0, "b*": 0, "C*": 1}, "sunlight_absorbed_by_an_opaque_piece_percent": 48, "daylight_through_a_10_nm_film_percent": 27, "width_of_hyperbolic_range_eV": 0.0, "absorption_of_a_small_sphere_in_water_um2_per_um3": {"400 to 700 nm": 19, "700 to 1350 nm": 4.9}, "mean_interband_ε2_from_800_to_2500_nm": 29}, "ground_state": {"method": "r²SCAN", "program": "dft", "energy_above_hull_meV_per_atom": 68, "magnetic_order": "none"}, "notes_on_the_results": {"notes": ["In this method it is a semimetal, whose few free carriers depend on how the Fermi level is smeared. Their plasma energy comes out about 0.8 eV (0.9 across c and 0.6 along c), which is too rough to count as a value, and the plasmon gets none either.", "Up to 8 eV, the mean ε₂ of the transitions between bands has a local peak of 33 at 0.9 eV. It is already over 1 at 0.3 eV, the lowest energy that is looked at, so no onset is given.", "At 633 nm, depending on the polarisation, it reflects 50% across c and 46% along c, a contrast of 4 points.", "The absorption of a small sphere of it in water has no strong, clear peak between 0.5 and 5 eV, but rises to 68 μm² per μm³ by 5 eV. The sphere's plasmon needs ε₁ near −3.5 and a small ε₂.", "From 2.09 eV to 2.64 eV, ε₁ is negative for one polarisation and positive for another, and that is the widest of several such stretches. But to count as hyperbolic it has to be larger in size than ε₂ in both, and no such range is 0.05 eV wide. Within that stretch it comes nearest at 2.33 eV, where ε is −1.1 + 14i across c and 1.6 + 20i along c.", "The remaining notes are on the crystal's structure and ground state.", "The ground state's bands, in r²SCAN, touch or overlap only slightly, and that functional can close a real gap."]}, "run_times": {"this_property": ["r²SCAN single point with independent-particle optics (10 atoms, 7×7×7 k-mesh, 178 bands, k·p interpolation between the k-points): 2.6 min on 4 vCPUs (AMD EPYC)."]}}